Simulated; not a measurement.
{"formula": "LiRuF6", "space_group": "R-3", "property": "magnetic ordering temperature, exchange couplings and magnons", "method": {"name": "r²SCAN fit to collinear orders' energies, with a classical Monte Carlo", "program": "The DFT code and UppASD 6.0.2", "known_error": "On insulators in our tests, it came within a quarter of the measured ordering temperature for 8 of 17, and was mostly too high."}, "notes": ["These values belong to the calculated collinear order, which may well not be the real one, and another order would have others.", "The couplings are from the energies of collinear orders, with the relaxed crystal held. 18 runs were made, in cells of up to 32 atoms. The k-meshes have 24 to 60 points.", "The model leaves out anisotropy, which can hold a collinear order against a small gain.", "The Curie–Weiss temperature is much rougher than an ordering temperature, and can have the wrong sign where couplings compete.", "A coupling's neighbours are the number of such pairs that an atom of its first site has, on average.", "With the same couplings, quantum spins S would have mean-field and Curie–Weiss temperatures (S + 1)/S times as large as these classical ones.", "The remaining notes are on the crystal's structure and ground state.", "r²SCAN can choose the wrong magnetic order, or give one to a crystal that really has none."], "caution": "Some of these results are doubtful; see the notes after them.", "values": {"neel_temperature_K": null, "mean_field_temperature_K": null, "curie_weiss_temperature_K": -18, "model_keeps_the_order": false, "magnon_bandwidth_meV": null, "mean_spins_with_what_they_induce_μB": {"Ru": 3.0}, "chief_couplings": [{"pair": "Ru–Ru", "distance_Å": 5.03, "neighbours": 6, "spins": "67% opposed", "J_meV": -0.38}, {"pair": "Ru–Ru", "distance_Å": 5.36, "neighbours": 6, "spins": "67% opposed", "J_meV": -0.38}, {"pair": "Ru–Ru", "distance_Å": 7.35, "neighbours": 6, "spins": "parallel", "J_meV": 0.0}]}, "structure": {"cell": {"a": 5.026, "c": 13.505}, "sites": [["Li", "3a", 0, 0, 0], ["Ru", "3b", 0, 0, 0.5], ["F", "18f", 0.0141, 0.3831, 0.2467]], "relaxed_in": "r²SCAN", "starting_structure": "a calculated one from the Materials Project"}, "ground_state": {"method": "r²SCAN", "program": "dft", "energy_above_hull_meV_per_atom": 0, "magnetic_order": "antiferromagnetic"}, "notes_on_the_results": {"notes": ["They are fitted to E = −Σ J e·e over pairs of unit vectors, so a positive J favours parallel spins. There are 6 couplings, out to 8.9 Å, which take in those of longer bonds. Of the couplings, 3 are too small to tell from none, and taken as none. The fit misses the energies by 0.00 meV per spin, where those energies span 3.0 meV per spin.", "All of one atom's couplings add up to: Ru +1.48 meV. In such a sum each counts as positive where it favours this order. In the model, parallel spins lie 3.0 meV per spin above this order, with the structure held.", "Cooled in UppASD, the model ends in another collinear order, 0.01 meV per spin below this order. That gain is 1.3% of the cooled state's energy. In that state the Ru–Ru pairs at 5.03 Å that are opposed in this order have a mean cosine of −0.50, and the Ru–Ru pairs at 5.03 Å that are parallel in this order have a mean cosine of 0.00.", "In a classical Monte Carlo (UppASD) the cooled state orders at 2.0 K, against 5.8 K in mean field. Since that state isn't the collinear order that was calculated, neither of its temperatures is given as a value.", "The remaining notes are on the crystal's structure and ground state.", "Without a U, the gap in r²SCAN of a compound with moments on an open d shell can be several times too narrow.", "The ground state leaves out spin–orbit coupling, which is strong on Ru, and can change or remove the moments, and with them the order and any gap."]}, "run_times": {"this_property": ["r²SCAN single point, 16 runs (spin-polarised): from 6 s (16 atoms, 54 k-points) to 14 s (32 atoms, 24 k-points) on 16 vCPUs (AMD EPYC), summing to 2.4 min.", "r²SCAN single point, 2 runs (16 atoms, 49 k-points, spin-polarised): 9 s each on 4 vCPUs (AMD EPYC).", "UppASD, classical Heisenberg Monte Carlo temperature scan with the model's ground state (2 spins and 18 couplings per cell, supercells of some thousands of spins): 28 s on 16 vCPUs (AMD EPYC).", "Together these used 48 vCPU-minutes."]}}